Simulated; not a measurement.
{"formula": "Ti5Ga3", "space_group": "I4/mcm", "property": "a calculation that gave no result", "of": {"calculation": "the Boltzmann equation for a magnet"}, "method": {"name": "An attempt at harmonic phonons and their coupling to each spin's electrons by linear response in PBEsol, without spin–orbit coupling, and then at the Boltzmann equation", "program": "dft"}, "notes": ["The remaining notes are on the crystal's structure and ground state.", "r²SCAN can give a metal moments that are too large, or that the real one lacks, and can choose the wrong order."], "caution": "The crystal's structure or ground state is in some doubt; see the notes after the results.", "structure": {"cell": {"a": 10.221, "c": 4.963}, "sites": [["Ti", "4b", 0, 0.5, 0.25], ["Ti", "16k", 0.0783, 0.2233, 0], ["Ga", "4a", 0, 0, 0.25], ["Ga", "8h", 0.1633, 0.6633, 0]], "relaxed_in": "r²SCAN", "starting_structure": "a calculated one from the Materials Project"}, "ground_state": {"method": "r²SCAN", "program": "dft", "energy_above_hull_meV_per_atom": 0, "magnetic_order": "antiferromagnetic", "kind_of_order_is_decided_in_this_method": false}, "notes_on_the_results": {"notes": ["It was stopped before it finished.", "The remaining notes are on the crystal's structure and ground state.", "Learned potentials relaxed some other structures of this formula and put them higher, and DFT didn't calculate them, so one may still be lower.", "The magnetic order is undecided, since the lowest states are too close to rank with confidence.", "In its magnetic order, a distortion shifts atoms by up to 0.01 Å, which is averaged out in the structure that is given."]}, "run_times": {"this_calculation": ["PBEsol single point (32 atoms, 24 k-points, spin-polarised): 37 s on 4 vCPUs (AMD EPYC).", "PBEsol single point (32 atoms, 180 k-points, spin-polarised): 37 s on 16 vCPUs (AMD EPYC).", "PBEsol relaxation (32 atoms, 80 k-points, spin-polarised, 5 steps): 26 s on 16 vCPUs (AMD EPYC).", "PBEsol DFPT electron–phonon coupling with its ground state and Boltzmann resistivity, unfinished (32 atoms, 40 k-points, 5-point q-mesh, spin-polarised): 20 h on 60 vCPUs (Intel Xeon).", "Together these used 1200 vCPU-hours."]}}